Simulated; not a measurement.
{"formula": "Sr2CaPd4Zn3", "space_group": "P-4m2", "property": "relaxed structure and formation energy", "method": {"name": "r²SCAN", "program": "dft", "known_error": "On alloys and other crystals with few anions or none in our tests, it missed measured formation enthalpies by 0.05 eV per atom and volumes by 1.5% on average. Its competing phases and elements may have used any of our builds. Put on one zero, their energies agreed within 0.13 meV per atom in nine of ten, but about one magnetic run in fifty ended in another state."}, "notes": ["A learned potential took the relaxation's first steps, and DFT finished it. No distortion of lower symmetry was looked for, except any that an order of spins or orbitals brings, so the crystal may be unstable against one.", "The hull is built from a list of measured and predicted phases of these elements, in the same method. Most of those were relaxed by a learned potential and then loosely by DFT, which in a few left the potential's cell as it was.", "In our tests the cohesive energies of 22 transition metals missed by 0.4 eV per atom on average, and a compound carries its elements' errors in proportion.", "The states at the Fermi level are averaged over about 0.1 eV.", "A label such as Pd1 counts that element's sites, in the structure's order.", "Our list of phases has no other structure of this formula, so none was compared."], "values": {"formation_energy_eV_per_atom": -0.581, "energy_above_hull_meV_per_atom": 55, "cohesive_energy_eV_per_atom": 3.23, "band_gap_eV": 0.0, "states_at_fermi_level_per_eV_per_atom": 0.41, "unenhanced_sommerfeld_coefficient_mJ_per_K2_per_mol_of_atoms": 0.97, "density_g_per_cm3": 6.54, "volume_Å3_per_atom": 21.25, "magnetic_order": "none", "dimensions_of_bonding": 3, "is_polar": false, "nearest_neighbours_Å": {"Pd–Zn": 2.54, "Ca–Pd": 2.79, "Sr–Zn": 3.31}, "neighbours": {"Sr": "7 Zn (4 at 3.31, 2 at 3.77 and 1 at 3.85 Å), 8 Pd (4 at 3.34 and 4 at 3.36 Å) and 2 Ca at 3.77 Å", "Ca": "4 Pd at 2.79 Å, 4 Zn at 3.08 Å and 4 Sr at 3.77 Å [distorted cuboctahedron]", "Pd1 and Pd2": "4 Zn at 2.54 Å, 4 Pd at 3.08 Å and 4 Sr at 3.34 Å [distorted cuboctahedron]", "Pd3": "3 Zn (1 at 2.55 and 2 at 2.79 Å), 2 Ca at 2.79 Å and 4 Sr at 3.36 Å", "Zn1": "4 Pd at 2.79 Å, 4 Ca at 3.08 Å and 4 Sr at 3.77 Å [distorted cuboctahedron]", "Zn2": "5 Pd (4 at 2.54 and 1 at 2.55 Å) and 4 Sr at 3.31 Å"}, "lowest_mixture_of_other_formulas": [{"formula": "SrPdZn", "space_group": "P6_3/mmc", "share_of_atoms": 0.45, "formation_energy_eV_per_atom": -0.573, "structure_is_from": "Alexandria"}, {"formula": "SrPd3Zn2", "space_group": "P6/mmm", "share_of_atoms": 0.3, "formation_energy_eV_per_atom": -0.676, "structure_is_from": "Alexandria"}, {"formula": "Ca2Pd2Zn", "space_group": "Immm", "share_of_atoms": 0.25, "formation_energy_eV_per_atom": -0.701, "structure_is_by_analogy": true}], "energy_above_that_mixture_meV_per_atom": 55}, "structure": {"cell": {"a": 4.353, "c": 11.218}, "sites": [["Sr", "2g", 0, 0.5, 0.2745], ["Ca", "1a", 0, 0, 0], ["Pd", "1c", 0.5, 0.5, 0.5], ["Pd", "1d", 0, 0, 0.5], ["Pd", "2g", 0, 0.5, 0.8448], ["Zn", "1b", 0.5, 0.5, 0], ["Zn", "2g", 0, 0.5, 0.6172]], "relaxed_in": "r²SCAN", "before_relaxation": {"source": "a calculated one from the Alexandria database", "space_group": "P-4m2", "cell": {"a": 4.372, "c": 11.439}, "sites": [["Sr", "2g", 0, 0.5, 0.2743], ["Ca", "1a", 0, 0, 0], ["Pd", "1c", 0.5, 0.5, 0.5], ["Pd", "1d", 0, 0, 0.5], ["Pd", "2g", 0, 0.5, 0.8441], ["Zn", "1b", 0.5, 0.5, 0], ["Zn", "2g", 0, 0.5, 0.6192]]}}, "notes_on_the_results": {"notes": ["The formation energy is relative to fcc Sr (ferromagnetic in r²SCAN, unlike the real metal; the moments lower that metal by about 8 meV per Sr atom), fcc Ca, fcc Pd (ferromagnetic in r²SCAN, unlike the real metal; the moments lower that metal by about 10 meV per Pd atom) and hcp Zn.", "No lower state came from starting with parallel spins."]}, "run_times": {"relaxation_and_ground_state": ["The learned potential PET-MAD, first guess at the structure, which DFT may not use (10 atoms): 13 s on 4 vCPUs (AMD EPYC).", "r²SCAN single point, 5 runs (10 atoms): from 10 s (144 k-points, light settings) to 24 s (384 k-points) on 4 vCPUs (AMD EPYC), summing to 83 s.", "r²SCAN relaxation, 2 runs (10 atoms): 14 s (196 k-points, 6 steps) and 17 s (384 k-points, 5 steps) on 16 vCPUs (AMD EPYC).", "r²SCAN single point with band energies (10 atoms, 200 k-points, bands at 121 k-points): 17 s on 16 vCPUs (AMD EPYC).", "Together these used 19 vCPU-minutes."]}}